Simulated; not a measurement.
{"formula": "Cr7TiO12", "space_group": "P1", "property": "relaxed structure and formation energy", "method": {"name": "r²SCAN+U (U = 1 eV on Cr and 1.4 eV on Ti)", "program": "dft", "known_error": "On oxides and halides with a U in our tests, it missed measured formation enthalpies by 0.03 eV per atom and volumes by 1% on average. Its competing phases and elements may have used any of our builds. Put on one zero, their energies agreed within 0.13 meV per atom in nine of ten, but about one magnetic run in fifty ended in another state."}, "notes": ["A learned potential took the relaxation's first steps, and DFT finished it. No distortion of lower symmetry was looked for, except any that an order of spins or orbitals brings, so the crystal may be unstable against one.", "The hull is built from a list of measured and predicted phases of these elements, in the same method. Most of those were relaxed by a learned potential and then loosely by DFT, which in a few left the potential's cell as it was.", "The energies of the metals with a U, and of O₂, F₂ and Cl₂, each have a shift that is fitted to measured formation enthalpies.", "A label such as Cr1 counts that element's sites, in the structure's order.", "The formation energy is relative to Cr's fitted energy, Ti's fitted energy and O₂'s fitted energy.", "Our list of phases has no other structure of this formula, so none was compared.", "The relaxed crystal is itself among the listed phases, one from the Materials Project.", "In our tests on oxides, the gap in r²SCAN with a U missed measured ones by 0.5 eV on average, and was about as often too wide as too narrow.", "r²SCAN+U can choose the wrong magnetic order, or give one to a crystal that really has none."], "caution": "Some of these results are doubtful; see the notes after them.", "values": {"formation_energy_eV_per_atom": -2.463, "energy_above_hull_meV_per_atom": 11, "band_gap_eV": 1.06, "density_g_per_cm3": 5.09, "volume_Å3_per_atom": 9.85, "magnetic_order": "ferrimagnetic", "kind_of_order_is_decided_in_this_method": true, "net_moment_μB_per_formula_unit": 2.0, "dimensions_of_bonding": 3, "is_polar": true, "nearest_neighbours_Å": {"Cr–O": 1.95, "Ti–O": 1.95}, "neighbours": {"Cr1, Cr2, Cr3, Cr4, Cr5, Cr6 and Cr7": "6 O at 1.95 to 2.05 Å [CrO₆ octahedron, angles 80 to 101°]", "Ti": "6 O at 1.95 to 2.12 Å [TiO₆ octahedron, angles 79 to 103°]", "O1, O3, O4, O11 and O12": "3 Cr at 1.95 to 2.03 Å and 1 Ti at 2.01 to 2.12 Å", "O2, O5, O6, O7, O9 and O10": "4 Cr at 1.95 to 2.03 Å", "O8": "1 Ti at 1.95 Å and 3 Cr (1 at 2.00, 1 at 2.02 and 1 at 2.05 Å)"}, "shortest_distances_of_other_pairs_Å": {"Cr–Cr": 2.65, "Cr–Ti": 2.73}, "lowest_mixture_of_other_formulas": [{"formula": "Cr2O3", "space_group": "R-3c", "share_of_atoms": 0.861, "formation_energy_eV_per_atom": -2.375, "structure_is_from": "the Materials Project"}, {"formula": "Ti3O5", "space_group": "Cmc2_1", "share_of_atoms": 0.133, "formation_energy_eV_per_atom": -3.22, "structure_is_from": "our own calculations"}, {"formula": "Cr", "share_of_atoms": 0.006}], "energy_above_that_mixture_meV_per_atom": 11}, "structure": {"cell": {"a": 4.989, "b": 5.392, "c": 7.365, "alpha": 96.07, "beta": 90.32, "gamma": 89.75}, "sites": [["Cr", "1a", 0, 0, 0], ["Cr", "1a", -0.0031, 0.0021, 0.5013], ["Cr", "1a", -0.0023, 0.3894, 0.8035], ["Cr", "1a", 0.4969, 0.8925, 0.3081], ["Cr", "1a", 0.4992, 0.8928, 0.8061], ["Cr", "1a", 0.4969, 0.5022, 0.5052], ["Cr", "1a", 0.4992, 0.5024, 0.9975], ["Ti", "1a", -0.0061, 0.3968, 0.2977], ["O", "1a", 0.1597, 0.3455, 0.0487], ["O", "1a", 0.1511, 0.0426, 0.7494], ["O", "1a", 0.1974, 0.7013, 0.4055], ["O", "1a", 0.3021, 0.1981, 0.4046], ["O", "1a", 0.3452, 0.5451, 0.7507], ["O", "1a", 0.3472, 0.8487, 0.0558], ["O", "1a", 0.652, 0.8481, 0.5572], ["O", "1a", 0.6459, 0.543, 0.2518], ["O", "1a", 0.6945, 0.1965, 0.9031], ["O", "1a", 0.8049, 0.6957, 0.903], ["O", "1a", 0.8412, 0.3464, 0.5589], ["O", "1a", 0.8473, 0.0327, 0.2482]], "relaxed_in": "r²SCAN+U (U = 1 eV on Cr and 1.4 eV on Ti)", "before_relaxation": {"source": "a calculated one from the Materials Project", "space_group": "P1", "cell": {"a": 5.088, "b": 5.467, "c": 7.476, "alpha": 95.67, "beta": 90.05, "gamma": 90}, "sites": [["Cr", "1a", 0, 0, 0], ["Cr", "1a", 0, 0.0019, 0.501], ["Cr", "1a", 0.0006, 0.3991, 0.8006], ["Cr", "1a", 0.5008, 0.9005, 0.3013], ["Cr", "1a", 0.5006, 0.9006, 0.8009], ["Cr", "1a", 0.5016, 0.4998, 0.502], ["Cr", "1a", 0.5016, 0.5027, 0.9985], ["Ti", "1a", 0.0011, 0.4054, 0.2973], ["O", "1a", 0.1502, 0.3527, 0.0562], ["O", "1a", 0.1514, 0.0506, 0.7509], ["O", "1a", 0.1939, 0.6944, 0.3997], ["O", "1a", 0.2982, 0.2027, 0.402], ["O", "1a", 0.35, 0.5512, 0.7494], ["O", "1a", 0.3497, 0.8506, 0.0503], ["O", "1a", 0.6504, 0.8504, 0.5513], ["O", "1a", 0.6578, 0.5441, 0.2503], ["O", "1a", 0.7001, 0.2007, 0.9008], ["O", "1a", 0.8023, 0.7012, 0.9], ["O", "1a", 0.8503, 0.3508, 0.5502], ["O", "1a", 0.854, 0.0505, 0.2509]]}}, "notes_on_the_results": {"notes": ["Through its 6 O, each Cr shares faces with 0 to 1 Cr and 0 to 1 Ti, edges with 1 to 3 Cr and 0 to 2 Ti, and corners with 5 to 9 Cr (Cr–O–Cr 121 to 136°) and 0 to 4 Ti. Through its 6 O, Ti shares a face with 1 Cr, edges with 3 Cr, and corners with 9 Cr.", "The Ti₃O₅ in the mixture lies 24 meV per atom below a measured form, which is in space group C2/m (COD 2310725).", "The lowest calculated mixture of competing phases rests on the fitted energy of Cr, with which that metal's compounds are usually off by 0.1 eV for each of its atoms, and seldom by over 0.3. Alloys and other metal-rich compounds of Cr are left out in r²SCAN+U, and one of them might lower the mixture.", "Occupations of the d shells' natural orbitals, out of 1 for each spin, with U = 1 eV on Cr and 1.4 eV on Ti: Cr1, majority 0.98 × 2, 0.97, 0.31 × 2 and minority 0.24 × 2, 0.12, 0.09 × 2; Cr2, majority 0.98 × 2, 0.97, 0.31 × 2 and minority 0.24 × 2, 0.11, 0.09 × 2; Cr3, majority 0.98 × 2, 0.97, 0.32, 0.31 and minority 0.24 × 2, 0.10, 0.09 × 2; Cr4, majority 0.98 × 2, 0.97, 0.33, 0.30 and minority 0.24, 0.23, 0.10, 0.09, 0.08. Other sites are left out.", "The electrons with a U may settle in several states, and this is the lowest that a search found in this cell.", "Whether the band gap is direct is left open, since the calculated cell is nearly 2 copies of a smaller one, whose bands it folds together."]}, "run_times": {"relaxation_and_ground_state": ["The learned potential PET-OMat, first guess at the structure, which DFT may not use (20 atoms): 16 s on 4 vCPUs (AMD EPYC).", "r²SCAN+U single point, 105 runs (spin-polarised): from 13 s (20 atoms, 54 k-points, light settings) to 2.7 min (40 atoms, 30 k-points, light settings) on 16 vCPUs, summing to 59 min.", "r²SCAN+U single point, 3 runs (20 atoms, light settings): from 22 s (24 k-points, spin-polarised) to 29 s (54 k-points) on 4 vCPUs (AMD EPYC), summing to 79 s.", "r²SCAN+U search for the lowest filling of the orbitals, 2 runs (20 atoms, 18 k-points, spin-polarised, light settings): 43 s to 11 min each on 4 vCPUs (AMD EPYC).", "r²SCAN+U relaxation, 9 runs (spin-polarised): from 53 s (20 atoms, 54 k-points, 7 steps) to 4.1 min (40 atoms, 30 k-points, 13 steps) on 16 vCPUs (AMD EPYC), summing to 19 min.", "r²SCAN+U single point with band energies, 3 runs (20 atoms, 200 k-points, spin-polarised): from 49 s (bands at 82 k-points) to 72 s (bands at 192 k-points) on 16 vCPUs (AMD EPYC), summing to 2.9 min.", "Together these used 23 vCPU-hours."]}}